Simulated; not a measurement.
{"formula": "HfPtGa5", "space_group": "P4/mmm", "property": "relaxed structure and formation energy", "method": {"name": "r²SCAN", "program": "dft", "known_error": "On alloys and other crystals with few anions or none in our tests, it missed measured formation enthalpies by 0.05 eV per atom and volumes by 1.5% on average. Its competing phases and elements may have used any of our builds. Put on one zero, their energies agreed within 0.13 meV per atom in nine of ten, but about one magnetic run in fifty ended in another state."}, "notes": ["A learned potential took the relaxation's first steps, and DFT finished it. No distortion of lower symmetry was looked for, except any that an order of spins or orbitals brings, so the crystal may be unstable against one.", "The values with spin–orbit coupling rest on a further run, with no atom moved. All the others leave it out.", "The hull is built from a list of measured and predicted phases of these elements, in the same method. Most of those were relaxed by a learned potential and then loosely by DFT, which in a few left the potential's cell as it was.", "In our tests the cohesive energies of 22 transition metals missed by 0.4 eV per atom on average, and a compound carries its elements' errors in proportion.", "The states at the Fermi level are averaged over about 0.1 eV.", "A label such as Ga1 counts that element's sites, in the structure's order.", "The formation energy is relative to hcp Hf, fcc Pt and α-Ga.", "Our list of phases has no other structure of this formula, so none was compared."], "values": {"formation_energy_eV_per_atom": -0.426, "energy_above_hull_meV_per_atom": 79, "cohesive_energy_eV_per_atom": 4.17, "band_gap_eV": 0.0, "states_at_fermi_level_per_eV_per_atom": 0.36, "unenhanced_sommerfeld_coefficient_mJ_per_K2_per_mol_of_atoms": 0.84, "density_g_per_cm3": 9.97, "volume_Å3_per_atom": 17.18, "magnetic_order": "none", "formation_energy_with_spin_orbit_eV_per_atom": -0.418, "band_gap_with_spin_orbit_eV": 0.0, "states_at_fermi_level_with_spin_orbit_per_eV_per_atom": 0.36, "dimensions_of_bonding": 3, "is_polar": false, "nearest_neighbours_Å": {"Pt–Ga": 2.56, "Ga–Ga": 2.82, "Hf–Ga": 2.85}, "neighbours": {"Hf": "12 Ga (8 at 2.85 and 4 at 3.02 Å) and 2 Pt at 3.30 Å", "Pt": "8 Ga at 2.56 Å and 2 Hf at 3.30 Å", "Ga1": "8 Ga at 2.85 Å and 4 Hf at 3.02 Å [cuboctahedron]", "Ga2": "2 Pt at 2.56 Å (113° apart), 7 Ga (1 at 2.82, 2 at 2.85 and 4 at 3.02 Å) and 2 Hf at 2.85 Å"}, "lowest_mixture_of_other_formulas": [{"formula": "HfGa3", "space_group": "I4/mmm", "share_of_atoms": 0.571, "formation_energy_eV_per_atom": -0.412, "structure_is_from": "the Materials Project"}, {"formula": "PtGa2", "space_group": "Fm-3m", "share_of_atoms": 0.429, "formation_energy_eV_per_atom": -0.63, "structure_is_from": "the Materials Project"}], "energy_above_that_mixture_meV_per_atom": 79}, "structure": {"cell": {"a": 4.271, "c": 6.593}, "sites": [["Hf", "1a", 0, 0, 0], ["Pt", "1b", 0, 0, 0.5], ["Ga", "1c", 0.5, 0.5, 0], ["Ga", "4i", 0, 0.5, 0.2861]], "relaxed_in": "r²SCAN", "before_relaxation": {"source": "a calculated one from the Alexandria database", "space_group": "P4/mmm", "cell": {"a": 4.318, "c": 6.655}, "sites": [["Hf", "1a", 0, 0, 0], ["Pt", "1b", 0, 0, 0.5], ["Ga", "1c", 0.5, 0.5, 0], ["Ga", "4i", 0, 0.5, 0.2863]]}}, "notes_on_the_results": {"notes": ["No lower state came from starting with parallel or opposed spins."]}, "run_times": {"relaxation_and_ground_state": ["The learned potential PET-MAD, first guess at the structure, which DFT may not use (7 atoms): 10 s on 4 vCPUs (AMD EPYC).", "r²SCAN single point, 9 runs: from 6 s (7 atoms, 256 k-points, light settings) to 34 s (14 atoms, 128 k-points, spin-polarised, light settings) on 4 vCPUs, summing to 2.8 min.", "r²SCAN relaxation (7 atoms, 288 k-points, 5 steps): 15 s on 4 vCPUs (Intel Xeon).", "r²SCAN relaxation (7 atoms, 720 k-points, 4 steps): 7 s on 16 vCPUs (AMD EPYC).", "r²SCAN single point with band energies (7 atoms, 384 k-points, bands at 186 k-points): 33 s on 4 vCPUs (Intel Xeon).", "r²SCAN single point with density of states (7 atoms, 245 k-points, 1,960-point k-mesh for the density of states): 14 s on 4 vCPUs (Intel Xeon).", "r²SCAN+SOC single point with density of states (7 atoms, 245 k-points, 1,960-point k-mesh for the density of states): 22 s on 16 vCPUs (AMD EPYC).", "Together these used 24 vCPU-minutes."]}}